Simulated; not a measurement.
{"formula": "Li4Zn(NH2)6", "space_group": "C222_1", "property": "electric field gradients and quadrupole couplings", "method": {"name": "r²SCAN", "program": "dft", "known_error": "In our tests on 74 crystals, 83 quadrupole couplings of various elements lay typically 10% from the measured ones, and within 25% four times in five, though small ones can be far off."}, "notes": ["The gradients are for atoms at rest. Vzz is the tensor's principal value of largest size. A coupling is the size of eQVzz/h, for the isotope's tabulated quadrupole moment Q (Stone, IAEA, INDC(NDS)-0833, 2021). A site's number counts its element's sites in the structure's order.", "Our tests had no ²H, and no ¹⁴N in a molecule. Where water or a CH₃, NH₃ or NH₄ group turns, a measured coupling is an average, and can be far smaller.", "The remaining notes are on the crystal's structure and ground state.", "The gap in r²SCAN is typically 20 to 30% too narrow, by our tests."], "caution": "Some of these results are doubtful; see the notes after them.", "structure": {"cell": {"a": 4.896, "b": 15.46, "c": 9.91}, "sites": [["Li", "4a", 0.0034, 0, 0], ["Li", "4b", 0, 0.3418, 0.25], ["Li", "4b", 0, 0.8409, 0.25], ["Li", "4b", 0, 0.9978, 0.25], ["Zn", "4b", 0, 0.1699, 0.25], ["N", "8c", 0.2028, 0.0867, 0.3738], ["N", "8c", 0.2387, 0.0812, 0.8683], ["N", "8c", 0.2492, 0.2529, 0.148], ["H", "8c", 0.0745, 0.2814, 0.6365], ["H", "8c", 0.0862, 0.4533, 0.3835], ["H", "8c", 0.0981, 0.4205, 0.8466], ["H", "8c", 0.1783, 0.2584, 0.0518], ["H", "8c", 0.2181, 0.1185, 0.4636], ["H", "8c", 0.2323, 0.1198, 0.9519]], "relaxed_in": "r²SCAN", "starting_structure": "a calculated one from the Materials Project"}, "values": {"sites": {"Li1": {"Vzz_1e21_V_per_m2": -0.092, "asymmetry": 0.18, "isotope": "7Li", "quadrupole_coupling_size_MHz": 0.089, "highest_NQR_line_MHz": 0.045}, "Li2": {"Vzz_1e21_V_per_m2": -0.132, "asymmetry": 0.92, "isotope": "7Li", "quadrupole_coupling_size_MHz": 0.128, "highest_NQR_line_MHz": 0.072}, "Li3": {"Vzz_1e21_V_per_m2": -0.08, "asymmetry": 0.87, "isotope": "7Li", "quadrupole_coupling_size_MHz": 0.077, "highest_NQR_line_MHz": 0.043}, "Li4": {"Vzz_1e21_V_per_m2": 0.147, "asymmetry": 0.55, "isotope": "7Li", "quadrupole_coupling_size_MHz": 0.142, "highest_NQR_line_MHz": 0.075}, "Zn": {"Vzz_1e21_V_per_m2": -1.7, "asymmetry": 0.17, "isotope": "67Zn", "quadrupole_coupling_size_MHz": 5.02, "highest_NQR_line_MHz": 1.5}, "N1": {"Vzz_1e21_V_per_m2": -6.34, "asymmetry": 0.81, "Vzz_axis": "at 82° to the line to its nearest atom, an H", "isotope": "14N", "quadrupole_coupling_size_MHz": 3.13, "highest_NQR_line_MHz": 2.98}, "N2": {"Vzz_1e21_V_per_m2": -7.33, "asymmetry": 0.82, "Vzz_axis": "at 89° to the line to its nearest atom, an H", "isotope": "14N", "quadrupole_coupling_size_MHz": 3.62, "highest_NQR_line_MHz": 3.46}, "N3": {"Vzz_1e21_V_per_m2": -6.15, "asymmetry": 0.84, "Vzz_axis": "at 81° to the line to its nearest atom, an H", "isotope": "14N", "quadrupole_coupling_size_MHz": 3.04, "highest_NQR_line_MHz": 2.92}, "H1": {"Vzz_1e21_V_per_m2": 3.71, "asymmetry": 0.1, "isotope": "2H", "quadrupole_coupling_size_MHz": 0.256, "highest_NQR_line_MHz": 0.199}, "H2": {"Vzz_1e21_V_per_m2": 3.73, "asymmetry": 0.1, "isotope": "2H", "quadrupole_coupling_size_MHz": 0.258, "highest_NQR_line_MHz": 0.2}, "H3": {"Vzz_1e21_V_per_m2": 3.83, "asymmetry": 0.1, "isotope": "2H", "quadrupole_coupling_size_MHz": 0.265, "highest_NQR_line_MHz": 0.205}, "H4": {"Vzz_1e21_V_per_m2": 3.8, "asymmetry": 0.1, "isotope": "2H", "quadrupole_coupling_size_MHz": 0.263, "highest_NQR_line_MHz": 0.203}, "H5": {"Vzz_1e21_V_per_m2": 3.69, "asymmetry": 0.09, "isotope": "2H", "quadrupole_coupling_size_MHz": 0.255, "highest_NQR_line_MHz": 0.197}, "H6": {"Vzz_1e21_V_per_m2": 3.73, "asymmetry": 0.1, "isotope": "2H", "quadrupole_coupling_size_MHz": 0.258, "highest_NQR_line_MHz": 0.2}}}, "ground_state": {"method": "r²SCAN", "program": "dft", "energy_above_hull_meV_per_atom": 0, "magnetic_order": "none"}, "notes_on_the_results": {"notes": ["By Löwdin's projections, N1's p orbital along the axis of Vzz holds 1.80 electrons, and the two across it 1.42 each on average; N2's p orbital along the axis of Vzz holds 1.84 electrons, and the two across it 1.42 each on average; N3's p orbital along the axis of Vzz holds 1.80 electrons, and the two across it 1.42 each on average. These counts move charge from anions to cations, so they compare only between sites with like neighbours, and to about 0.03 electron. In our tests such counts followed large changes of a gradient, but not always those of about 10%.", "Where the asymmetry is near 1, Vzz's sign and axis say little."]}, "run_times": {"this_property": ["r²SCAN single point with electric field gradients (46 atoms, 120 k-points): 9 s on 16 vCPUs (AMD EPYC).", "r²SCAN single point (46 atoms, 120 k-points): 20 s on 16 vCPUs (AMD EPYC).", "Together these used 7.7 vCPU-minutes."]}}